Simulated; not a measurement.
{"formula": "Mg3IrGa3Ge2", "space_group": "P-62m", "property": "electric field gradients and quadrupole couplings", "method": {"name": "r²SCAN", "program": "dft", "known_error": "These runs use's own PAW data, which differ from the ground state's."}, "notes": ["The gradients are for atoms at rest. Vzz is the tensor's principal value of largest size. A coupling is the size of eQVzz/h, for the isotope's tabulated quadrupole moment Q (Stone, IAEA, INDC(NDS)-0833, 2021).", "Spin–orbit coupling is left out, which can move the gradients at and beside Ir. In our tests it moved some heavy elements' by next to nothing, and Bi's in Bi₂Se₃ by over half."], "caution": "Some of these results are doubtful; see the notes after them.", "values": {"sites": {"Mg": {"Vzz_1e21_V_per_m2": -1.13, "asymmetry": 0.12, "isotope": "25Mg", "quadrupole_coupling_size_MHz": 5.43, "highest_NQR_line_MHz": 1.62}, "Ir": {"Vzz_1e21_V_per_m2": 12.4, "asymmetry": 0.0, "Vzz_axis": "along c", "isotope": "191Ir", "quadrupole_coupling_size_MHz": 244, "highest_NQR_line_MHz": 122}, "Ga": {"Vzz_1e21_V_per_m2": -5.61, "asymmetry": 0.81, "isotope": "69Ga", "quadrupole_coupling_size_MHz": 23.2, "highest_NQR_line_MHz": 12.8}, "Ge": {"Vzz_1e21_V_per_m2": -2.37, "asymmetry": 0.0, "isotope": "73Ge", "quadrupole_coupling_size_MHz": 11.2, "highest_NQR_line_MHz": 1.87}}}, "structure": {"cell": {"a": 6.798, "c": 3.937}, "sites": [["Mg", "3f", 0.3965, 0, 0], ["Ir", "1a", 0, 0, 0], ["Ga", "3g", 0.7554, 0, 0.5], ["Ge", "2d", "1/3", "2/3", 0.5]], "relaxed_in": "r²SCAN", "starting_structure": "a calculated one from the Alexandria database"}, "ground_state": {"method": "r²SCAN", "program": "dft", "energy_above_hull_meV_per_atom": 39, "magnetic_order": "none"}, "notes_on_the_results": {"notes": ["At Ir, a coarser mesh of k-points changes the gradient by 7%.", "By Löwdin's projections in the DFT code, Ir's d orbitals hold 8.33 electrons, and dxy + dx²−y² − (dxz + dyz)/2 − dz² is +0.16, with z along the axis of Vzz. These counts move charge from anions to cations, so they compare only between sites with like neighbours, and to about 0.03 electron. A positive imbalance makes Vzz more positive, but uneven p orbitals, which aren't counted, often outweigh it.", "The gradient at Ir is less sure than the known error says.", "At Mg, Ga and Ge, a coarser mesh of k-points may change the gradient by up to a quarter, or by 0.04 × 10²¹ V/m² where it is small.", "Where the asymmetry is near 1, Vzz's sign and axis say little."]}, "run_times": {"this_property": ["r²SCAN single point with electric field gradients (9 atoms, 3,024 k-points): 73 s on 4 vCPUs (Intel Xeon).", "r²SCAN single point with electric field gradients on a coarser k-mesh as a check (9 atoms, 1,600 k-points): 67 s on 4 vCPUs (Intel Xeon).", "r²SCAN single point (9 atoms, 832 k-points): 30 s on 4 vCPUs (AMD EPYC).", "Together these used 11 vCPU-minutes."]}}